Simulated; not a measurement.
{"formula": "V", "space_group": "Im-3m", "property": "barrier to an atom's migration", "of": {"atom": "V", "mechanism": "vacancy", "path": "the easiest"}, "method": {"name": "r²SCAN in a supercell, on paths from nudged elastic bands in the learned potential PET-MAD", "program": "The DFT code, with UPET 0.3.1 and ASE 3.30 for the paths", "known_error": "For vacancies in eight pure metals in our tests, plain r²SCAN missed measured barriers by 0.12 eV on average."}, "notes": ["The barrier is the least energy, above the lowest form of one isolated vacancy, at which the hops that were found join into an endless path. The energy to make the vacancy, its binding to other defects, and zero-point motion are left out.", "The supercell has 54 atoms and repeats every 8.9 Å, with the crystal's lattice held. The vacancy is neutral, since the crystal is a metal.", "The potential's own values and the size corrections come from structures that the learned potential PET-MAD relaxed and DFT didn't. The potential was trained on r²SCAN.", "Each energy has its own size correction, for the strain between the defect and its periodic copies, which the potential finds in a cell of 216 atoms.", "Fixed settings of the search for hops, unless a run says otherwise: BFGS relaxes the defect's forms to 0.015 eV/Å or for 150 steps, whichever comes first. A band starts with 5 to 9 images between its ends, and has springs of 1 eV/Å² and the improved tangent. FIRE moves it to 0.3 eV/Å or for 25 steps, and then, with its top image climbing and looser limits for the others, to 0.04 eV/Å or for 80 steps. A band that passes a resting place is split there. A top image that hasn't settled is then moved on its own, by BFGS. A hop is given up if its ends relax to other places, if over 0.12 eV/Å is left on its top image, or if an atom jumps over 2.2 Å between images. In a larger cell BFGS relaxes each form and saddle to 0.01 eV/Å or for 110 steps, with a saddle kept from moving along its band. Any band still running 120 minutes into the search is stopped, and so is any relaxation at 180 minutes.", "Fixed settings of DFT's correction of a hop: it takes up to 10 quasi-Newton steps, which start from the potential's force constants and move no atom over 0.2 Å. They end once the next is predicted to change the energy by under 0.02 eV, or 0.06 after the last that is allowed, and that change is added. A saddle whose first forces reach 0.15 eV/Å (rms) is also tested by a step off it."], "caution": "Some of these results are doubtful; see the notes after them.", "structure": {"cell": {"a": 2.982}, "sites": [["V", "2a", 0, 0, 0]], "relaxed_in": "r²SCAN", "starting_structure": "a measured one from the Crystallography Open Database"}, "values": {"barrier_eV": 0.57, "path_crosses_the_crystal": "in all three directions", "hops_calculated_in_DFT": [{"between": "two V sites", "length_Å": 2.58, "direction": "along ⟨111⟩", "saddle_above_the_lowest_form_eV": 0.57}], "neighbours_of_the_moving_atom": {"at_the_limiting_saddle": "6 V at 2.54 Å", "nearest_other_atom_there": "V at 3.14 Å", "nearest_V_there_had_they_not_moved": "2.47 Å", "nearest_V_when_it_is_on_its_lattice_site": "14 at 2.58 to 2.98 Å"}, "size_correction_in_the_barrier_eV": 0.01, "by_the_learned_potential_alone": {"barrier_eV": 0.44, "energies_along_the_limiting_hop_without_size_correction_eV": [0.04, 0.04, 0.28, 0.43, 0.29, 0.05, 0.04], "limiting_hop_bows_by_Å": 0.0}}, "ground_state": {"method": "r²SCAN", "program": "dft", "energy_above_hull_meV_per_atom": 0, "magnetic_order": "none"}, "notes_on_the_results": {"notes": ["On the potential's vacancy and saddle, r²SCAN found forces of 0.13 eV/Å (rms). Relaxing them in r²SCAN moved atoms by up to 0.16 Å. That took 2 steps for the vacancy and 1 step for the saddle.", "In the supercell the potential has 0.43 eV for the saddle that limits its own easiest path, and on the same structures, with no atom moved, a second potential, PET-OMat, has 0.29 eV.", "The search follows a limited number of forms and hops, and can miss a lower path. Of 2 candidate hops, 1 was followed to a saddle."]}, "run_times": {"this_property": ["The learned potential PET-MAD, relaxations and nudged elastic bands for a vacancy's hops (53 atoms, at least 1 path, minima and saddles relaxed again with 215 atoms): 54 s on 16 vCPUs (AMD EPYC).", "The learned potential PET-MAD, finite-difference Hessian to precondition DFT's steps, 2 runs (53 atoms): 57 s each on 4 vCPUs (AMD EPYC).", "r²SCAN single point, 5 runs (53 atoms, 5×5×5 k-mesh): 52 to 73 s each on 16 vCPUs (AMD EPYC), summing to 5.1 min.", "Together these used 1.7 vCPU-hours."]}}